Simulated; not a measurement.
{"title": "Co-reactant's ligand exchange, on α-cristobalite SiO₂(101) with 4.9 single silanols per nm²: first GaMe₃ binds at O–H and loses Me as CH₄; and in this step NH₃ replaces the grafted group's Me with NH₂, releasing CH₄", "sort": "co-reactant's ligand exchange", "process": "Steps of this sort occur in a co-reactant's half-cycle of atomic layer deposition. These molecules and this surface are one of many combinations that were calculated for comparison, and need not be a working process.", "equation": "O–GaMe₂* + NH₃ → O–GaMe(NH₂)* + CH₄", "notation": "A star marks what is bound to the surface. The atoms before a grafted atom count the surface's hydrogens that its ligands have taken, and it may be bonded to more. Me is methyl.", "surface": "α-cristobalite SiO₂(101) with 4.9 single silanols per nm², carrying the product of O–H* + GaMe₃ → O–GaMe₂* + CH₄. Its Ga atom is bonded to one O and one OH of the face's own", "molecules": ["GaMe₃, trimethylgallium (TMGa)", "NH₃, ammonia", "CH₄, methane"], "series": [{"series": "on several surfaces: first GaMe₃ binds at X–H and loses Me as CH₄; and in this step NH₃ replaces the grafted group's Me with NH₂, releasing CH₄", "what_changes": "the surface", "here": "α-cristobalite SiO₂(101) with 4.9 single silanols per nm²"}, {"series": "on α-cristobalite SiO₂(101) with 4.9 single silanols per nm²: first MMe₃ binds at O–H and loses Me as CH₄; and in this step NH₃ replaces the grafted group's Me with NH₂, releasing CH₄", "what_changes": "the central atom M", "here": "Ga"}, {"series": "on α-cristobalite SiO₂(101) with 4.9 single silanols per nm²: first GaL₃ binds at O–H and loses L as HL; and in this step NH₃ replaces the grafted group's L with NH₂, releasing HL", "what_changes": "the ligand L", "here": "Me"}, {"series": "on α-cristobalite SiO₂(101) with 4.9 single silanols per nm²: first GaMe₃ binds at O–H and loses Me as CH₄; and in this step HY replaces the grafted group's Me with Y, releasing CH₄", "what_changes": "the molecule HY", "here": "NH₃"}], "method": {"slab": "The slab was cut from the bulk crystal, with two sheets of tetrahedra. Its lowest layers are held at the bulk's places, and their cut bonds are capped with H. Its top was annealed with the learned potential PET-MAD-S 1.6, and r²SCAN+rVV10 then chose among several forms. The cell has r²SCAN+rVV10's own lattice constants. For this record DFT relaxed all but the 40 held atoms of the slab's 120 (GaSi₃₂C₂H₂₁O₆₄), in a periodic cell of 12.86 by 12.86 Å at 99° (1.63 nm²) that is 25 Å high.", "dft": "Plane-wave PAW DFT in our DFT code, with a cutoff of 540 eV (around which the plane waves fade out), the Γ point alone, Gaussian smearing of 0.01 eV and a dipole correction. Each gas is one molecule in a box, at the same cutoff. Structures were converged on r²SCAN+rVV10's own forces, to 0.03 eV/Å unless a doubt says otherwise, by our optimiser, in which a learned potential only chooses the next point. Each energy is then a single point with a search for lower electronic states, magnetic ones included. The values in HSE06-D3(BJ), rev-vdW-DF2, RPBE and ωB97M-V are such single points on r²SCAN+rVV10's structures, and not those methods' own minima or saddles. RPBE has no dispersion term, so can put a state that dispersion binds, as it does a large adsorbed molecule, far too high.", "search": "Paths were searched with the potential PET-MAD (PET-MAD-S 1.6, learned from r²SCAN without spin), with D3(BJ) added. From 6 choices of reacting atoms it relaxed 210 poses with the bonds half made, tried to climb from 32 of them to saddles, and drove the bonds from 20 other starts, and found 48 paths, repeats included. The choices were of these sorts: at the grafted Ga, with the molecule's hydrogen going straight to the Me; at the grafted Ga, with the molecule's proton passed on by an OH bonded to one Si; at the grafted Ga, with the molecule's proton passed on by an OH bonded to one Ga and one Si. A second learned potential made 169 further searches for saddles and relaxed 200 poses of the adsorbed gas. 5 of the lowest paths were then tried in DFT. The record gives one that runs downhill from the gas if there is one, and otherwise the lowest, preferring those without side reactions. Each saddle has a negative curvature in DFT, and was followed down on both sides. A lower path, or another reaction altogether, may exist. Any barrier between the gas and the path's start wasn't searched for in DFT.", "clusters": "A value “on a cluster” is the slab's in ωB97M-V, plus the named method's less ωB97M-V's on C2H14GaNO2Si, which is cut from each structure around the reacting atoms, with H on its 4 cut bonds. A gas is its own cluster. Those runs are our DFT code's, all-electron and scalar-relativistic, with the functionals in x2c-TZVPPall with added diffuse functions, and with no counterpoise correction. CCSD(T) is on restricted Hartree–Fock orbitals, with a frozen core and frozen natural orbitals, in x2c-TZVPPall, and MP2 adds the step to x2c-QZVPPall with diffuse functions, without extrapolating. Whatever the cluster leaves out, such as most of a molecule's binding by dispersion, stays the hybrid's. As a test of the cut, the change from r²SCAN+rVV10 to ωB97M-V in the barrier differs by 0.02 eV between cluster and slab, or 2% of that value.", "zero_point_terms": "They are harmonic, from the vibrations of 17 atoms at and around the reacting bonds, with all the others held. Each is for r²SCAN+rVV10's own states, and needn't suit a method whose value is between others.", "warnings": "The optimiser's points go through the program's interface for dynamics, which can warn of a trajectory's energy whenever the search jumps to an unrelated structure. A real change of electronic state at a given structure shows against its single point, and is then listed as a doubt."}, "known_errors": ["This sort of step missed our check against measurements. Against 4 measured apparent activation energies, of silanes with silica's OH and of water with Al–CH₃, with zero-point terms added, r²SCAN+rVV10 was off by 0.27 eV on average (31% of their mean size), and too low in 2. On the same structures the error was 0.26 eV (30%) in HSE06-D3(BJ), 0.28 eV (33%) in rev-vdW-DF2, 0.48 eV (56%) in RPBE. Of 5 differences over 0.3 eV between those cases, r²SCAN+rVV10 had the right sign in 3, and was off by 0.45 eV (55%) on average. One reference was measured in supercritical CO₂, and one is our slope through two measured rates. No barrier of a metal precursor, or on a nitride, was checked. As a rough test of energies, one molecule's ligand exchanges in r²SCAN+rVV10 released this share of a whole cycle's measured heat, which includes the film's condensation: 72% for Al₂O₃.", "In 97 random steps of this kind, searched with one potential, a second search with twice the tries found a path more than 0.1 eV lower, or one with no barrier, in 16, where barriers averaged 0.9 eV. Three slower ones hadn't ended, and neither search can find a mechanism that wasn't among its routes.", "On our structures, mostly of non-metals, VASP's single points repeated 133 of r²SCAN+rVV10's barriers to 0.008 eV on average (1% of their mean size), and 159 reaction energies to 0.012 eV (1%). A finer k-mesh moved such values by under 0.01 eV on average (under 1%), and by 0.17 eV at most.", "Energies are electronic ones, extrapolated to no smearing, with no zero-point, thermal or entropy terms and no spin–orbit coupling. They hold for this slab and coverage, and the slab's size wasn't varied for this case."], "reacting_bonds": {"site_and_mechanism": "at the grafted Ga, with the molecule's proton passed on by an OH bonded to one Ga and one Si", "bonds_to_form": ["Ga112–N121", "H122–O104", "H108–C113"], "bonds_to_break": ["N121–H122", "O104–H108", "Ga112–C113"]}, "outcome": "One saddle was found on the path.", "values": [{"quantity": "barrier", "definition": "The energy of the saddle less that of the path's start.", "eV": {"r²SCAN+rVV10": 1.27, "CCSD(T) on a cluster": 1.53, "HSE06-D3(BJ)": 1.38, "rev-vdW-DF2": 1.24, "RPBE": 1.42, "ωB97M-V": 1.49}, "agreement": "The slab's 4 methods with dispersion span 0.25 eV, or 20% of r²SCAN+rVV10's value.", "zero_point_term_to_add_eV": {"r²SCAN+rVV10": -0.09}}, {"quantity": "saddle's energy from the gas", "definition": "The energy of the saddle less that of the reactants apart. It's negative where the saddle lies below the gas's level.", "eV": {"r²SCAN+rVV10": 0.25, "CCSD(T) on a cluster": 0.52, "HSE06-D3(BJ)": 0.32, "rev-vdW-DF2": 0.28, "RPBE": 0.68, "ωB97M-V": 0.52}, "agreement": "The slab's 4 methods with dispersion agree on the sign, and span 0.27 eV, or 108% of r²SCAN+rVV10's value. RPBE, without dispersion, has the same sign as r²SCAN+rVV10.", "zero_point_term_to_add_eV": {"r²SCAN+rVV10": 0.01}}, {"quantity": "reverse barrier", "definition": "The energy of the saddle less that of the path's end.", "eV": {"r²SCAN+rVV10": 0.75, "CCSD(T) on a cluster": 0.98, "HSE06-D3(BJ)": 0.84, "rev-vdW-DF2": 0.77, "RPBE": 1.07, "ωB97M-V": 0.94}, "agreement": "The slab's 4 methods with dispersion span 0.19 eV, or 25% of r²SCAN+rVV10's value.", "zero_point_term_to_add_eV": {"r²SCAN+rVV10": -0.05}}, {"quantity": "adsorption energy", "definition": "The energy of the path's start less that of the reactants apart. It's negative where the gas binds. The value includes a change of the surface's own, in which O104–Ga112 parted. Only places near the reacting sites were searched.", "eV": {"r²SCAN+rVV10": -1.01, "CCSD(T) on a cluster": -1.01, "HSE06-D3(BJ)": -1.06, "rev-vdW-DF2": -0.95, "RPBE": -0.75, "ωB97M-V": -0.97}, "agreement": "The slab's 4 methods with dispersion agree on the sign, and span 0.11 eV, or 11% of r²SCAN+rVV10's value. RPBE, without dispersion, has the same sign as r²SCAN+rVV10.", "zero_point_term_to_add_eV": {"r²SCAN+rVV10": 0.1}}, {"quantity": "reaction energy", "definition": "The energy of the products apart less that of the reactants apart. It's negative where the step releases energy. The surface after was relaxed from this path's end, and may not be in its lowest form.", "eV": {"r²SCAN+rVV10": -0.34, "CCSD(T) on a cluster": -0.31, "HSE06-D3(BJ)": -0.36, "rev-vdW-DF2": -0.38, "RPBE": -0.51, "ωB97M-V": -0.27}, "agreement": "The slab's 4 methods with dispersion agree on the sign, and span 0.11 eV, or 32% of r²SCAN+rVV10's value. RPBE, without dispersion, has the same sign as r²SCAN+rVV10.", "zero_point_term_to_add_eV": {"r²SCAN+rVV10": 0.0}}, {"quantity": "reaction energy to the lowest product found", "definition": "The same equation's energy, to the lowest product of a separate search over sites and conformers, which a learned potential proposed and DFT relaxed. No path to that product was calculated. This case's series take this value. Its route or site, before it relaxed: at the grafted Ga, with the molecule's proton passed on by an OH bonded to one Si. In it O97 is bonded to H122 and Si73; Ga112 is bonded to O98, N121, C113 and O104; N121 is bonded to H123, H124 and Ga112; H122 is bonded to O97.", "eV": {"r²SCAN+rVV10": -0.81, "HSE06-D3(BJ)": -0.76, "rev-vdW-DF2": -0.76, "RPBE": -0.73, "ωB97M-V": -0.7}, "agreement": "The slab's 4 methods with dispersion agree on the sign, and span 0.11 eV, or 14% of r²SCAN+rVV10's value. RPBE, without dispersion, has the same sign as r²SCAN+rVV10."}, {"quantity": "reaction energy before anything leaves", "definition": "The energy of the path's end less that of the reactants apart.", "eV": {"r²SCAN+rVV10": -0.5, "CCSD(T) on a cluster": -0.46, "HSE06-D3(BJ)": -0.52, "rev-vdW-DF2": -0.49, "RPBE": -0.39, "ωB97M-V": -0.42}, "agreement": "The slab's 4 methods with dispersion agree on the sign, and span 0.10 eV, or 20% of r²SCAN+rVV10's value. RPBE, without dispersion, has the same sign as r²SCAN+rVV10.", "zero_point_term_to_add_eV": {"r²SCAN+rVV10": 0.06}}, {"quantity": "desorption energy of what leaves", "definition": "The energy of the products apart less that of the path's end. It includes the surface's relaxation afterwards, and no barrier to it was searched for.", "eV": {"r²SCAN+rVV10": 0.16, "CCSD(T) on a cluster": 0.15, "HSE06-D3(BJ)": 0.16, "rev-vdW-DF2": 0.11, "RPBE": -0.12, "ωB97M-V": 0.15}, "agreement": "The slab's 4 methods with dispersion agree on the sign, and span 0.05 eV, or 31% of r²SCAN+rVV10's value. RPBE, without dispersion, has the opposite sign to r²SCAN+rVV10.", "zero_point_term_to_add_eV": {"r²SCAN+rVV10": -0.05}}], "rate_constants": {"about": "log₁₀ of rates in s⁻¹ over one saddle at one site, by harmonic transition-state theory. Each takes its method's energies, and r²SCAN+rVV10's quantum vibrations of the atoms that the zero-point terms cover, with those under 50 cm⁻¹ raised to that. The spread is that of the methods with dispersion. It isn't the whole error, since tunnelling, other paths, anharmonic motion and the other atoms' entropy are left out. None is given where a barrier is too low for the theory, or from a molecule that the method binds by under 3kT. They haven't been checked against measurements, and aren't rates of growth or etching.", "tables": [{"of": "From the gas over the saddle. It's for a free site and an ideal gas at 1 Torr, and holds while adsorbed molecules mostly desorb again. None is given where they would mostly fill the site.", "rates": [{"celsius": 200, "log10_per_second": {"r²SCAN+rVV10": null, "CCSD(T) on a cluster": null, "HSE06-D3(BJ)": null, "rev-vdW-DF2": -1.3, "RPBE": -5.5, "ωB97M-V": -3.8}}, {"celsius": 300, "log10_per_second": {"r²SCAN+rVV10": -0.5, "CCSD(T) on a cluster": -2.9, "HSE06-D3(BJ)": -1.1, "rev-vdW-DF2": -0.8, "RPBE": -4.3, "ωB97M-V": -2.9}, "spread_in_decades": 2.4}, {"celsius": 400, "log10_per_second": {"r²SCAN+rVV10": -0.2, "CCSD(T) on a cluster": -2.2, "HSE06-D3(BJ)": -0.7, "rev-vdW-DF2": -0.4, "RPBE": -3.4, "ωB97M-V": -2.2}, "spread_in_decades": 2.0}]}, {"of": "From the path's start over the saddle. The molecule can desorb instead, so this doesn't rank gases by how readily they react.", "rates": [{"celsius": 100, "log10_per_second": {"r²SCAN+rVV10": -4.3, "CCSD(T) on a cluster": -7.9, "HSE06-D3(BJ)": -5.9, "rev-vdW-DF2": -3.9, "RPBE": -6.4, "ωB97M-V": -7.3}, "spread_in_decades": 4.0}, {"celsius": 200, "log10_per_second": {"r²SCAN+rVV10": -1.0, "CCSD(T) on a cluster": -3.9, "HSE06-D3(BJ)": -2.3, "rev-vdW-DF2": -0.7, "RPBE": -2.7, "ωB97M-V": -3.4}, "spread_in_decades": 3.2}, {"celsius": 300, "log10_per_second": {"r²SCAN+rVV10": 1.1, "CCSD(T) on a cluster": -1.2, "HSE06-D3(BJ)": 0.1, "rev-vdW-DF2": 1.3, "RPBE": -0.3, "ωB97M-V": -0.9}, "spread_in_decades": 2.5}, {"celsius": 400, "log10_per_second": {"r²SCAN+rVV10": 2.6, "CCSD(T) on a cluster": 0.6, "HSE06-D3(BJ)": 1.7, "rev-vdW-DF2": 2.8, "RPBE": 1.4, "ωB97M-V": 0.9}, "spread_in_decades": 2.2}]}, {"of": "Backwards from the path's end over the saddle. The molecule can desorb instead, so this doesn't rank gases by how readily they react.", "rates": [{"celsius": 100, "log10_per_second": {"r²SCAN+rVV10": 1.5, "CCSD(T) on a cluster": -1.6, "HSE06-D3(BJ)": 0.3, "rev-vdW-DF2": null, "RPBE": null, "ωB97M-V": -1.1}}]}]}, "states": {"about": "All of these are r²SCAN+rVV10's, unless a key names another method. An atom's number is its place in the cell, and a bonded neighbour is any atom within about 1.3 times the sum of the covalent radii, which at a saddle can be a mere contact. Energies count from the surface before the step, with any arriving gas far away. An imaginary wavenumber is from DFT's curvature along a direction that the optimiser's model gave, so its size is a lower limit. Stiff vibrations are the harmonic ones above 1300 cm⁻¹, of the atoms around the reacting bonds alone. A slab's gap and edges are those of the whole thin slab at its k-points, surface states and underside included, so they aren't the material's own. Where a molecule has no bound empty level, its LUMO is a state of its box. The dipole is the whole cell's, and is positive where its positive end is on top.", "in_order": [{"state": "the surface before the step", "is": "a minimum", "lengths_Å": {"H108–C113": 3.84, "O104–H108": 0.97, "Ga112–C113": 1.95}, "bonded_neighbours_Å": {"O104": "H108 0.97, Si81 1.66, Ga112 2.23", "H108": "O104 0.97", "Ga112": "O98 1.87, O104 2.23, C117 1.94, C113 1.95", "C113": "H115 1.09, H116 1.09, H114 1.09, Ga112 1.95"}, "bader_charges_e": {"O104": -1.45, "H108": 0.64, "Ga112": 1.53, "C113": -0.42}, "gap_eV": {"r²SCAN+rVV10": 5.26, "HSE06-D3(BJ)": 6.06}, "band_edges_from_the_vacuum_eV": {"r²SCAN+rVV10": {"highest_filled": -6.74, "lowest_empty": -1.47}, "HSE06-D3(BJ)": {"highest_filled": -7.34, "lowest_empty": -1.29}}, "dipole_e_Å": 0.04}, {"state": "the arriving gas", "is": "a molecule of NH₃", "lengths_Å": {"N121–H122": 1.01}, "stiff_vibrations_per_cm": [1670, 1671, 3475, 3592, 3594], "bonded_neighbours_Å": {"N121": "H124 1.01, H122 1.01, H123 1.01", "H122": "N121 1.01"}, "bader_charges_e": {"N121": -1.05, "H122": 0.35}, "homo_lumo_gap_eV": {"r²SCAN+rVV10": 6.23, "HSE06-D3(BJ)": 6.76}}, {"state": "the path's start", "is": "a minimum", "energy_eV": -1.01, "lengths_Å": {"Ga112–N121": 2.08, "H122–O104": 1.97, "H108–C113": 4.86, "N121–H122": 1.02, "O104–H108": 0.96, "Ga112–C113": 1.96}, "bonded_neighbours_Å": {"O104": "H108 0.96, Si81 1.64", "H108": "O104 0.96", "Ga112": "O98 1.89, C113 1.96, C117 1.96, N121 2.08", "C113": "H116 1.09, H115 1.09, H114 1.09, Ga112 1.96", "N121": "H123 1.01, H124 1.02, H122 1.02, Ga112 2.08", "H122": "N121 1.02"}, "bader_charges_e": {"O104": -1.43, "H108": 0.61, "Ga112": 1.52, "C113": -0.41, "N121": -1.15, "H122": 0.46, "sum over the atoms from the gas": 0.13}, "gap_eV": {"r²SCAN+rVV10": 5.02, "HSE06-D3(BJ)": 5.71}, "dipole_e_Å": 0.34, "other_bonds_since_the_reactants": "O104–Ga112 parted"}, {"state": "the saddle", "is": "a saddle", "energy_eV": 0.25, "lengths_Å": {"Ga112–N121": 1.97, "H122–O104": 1.62, "H108–C113": 1.26, "N121–H122": 1.06, "O104–H108": 1.43, "Ga112–C113": 2.2}, "angles_deg": {"H122–N121–Ga112": 102, "C113–Ga112–N121": 104, "N121–H122–O104": 151, "H108–O104–H122": 84, "O104–H108–C113": 164, "Ga112–C113–H108": 70}, "imaginary_wavenumber_per_cm": 694, "bonded_neighbours_Å": {"O104": "Si81 1.58", "H108": "C113 1.26", "Ga112": "O98 1.82, C117 1.94, C113 2.20, N121 1.97", "C113": "H115 1.09, H116 1.09, H114 1.09, H108 1.26, Ga112 2.20", "N121": "H123 1.01, H124 1.02, H122 1.06, Ga112 1.97", "H122": "N121 1.06"}, "bader_charges_e": {"O104": -1.54, "H108": 0.38, "Ga112": 1.64, "C113": -0.45, "N121": -1.22, "H122": 0.54}, "gap_eV": {"r²SCAN+rVV10": 5.45, "HSE06-D3(BJ)": 6.23}, "dipole_e_Å": 0.63, "other_bonds_since_the_reactants": "O104–Ga112 parted"}, {"state": "the path's end", "is": "a minimum", "energy_eV": -0.5, "lengths_Å": {"Ga112–N121": 1.83, "H122–O104": 0.99, "H108–C113": 1.09, "N121–H122": 1.79, "O104–H108": 2.59, "Ga112–C113": 3.28}, "bonded_neighbours_Å": {"O104": "H122 0.99, Si81 1.60", "H108": "C113 1.09", "Ga112": "O98 1.80, N121 1.83, C117 1.93", "C113": "H114 1.09, H115 1.09, H116 1.09, H108 1.09", "N121": "H123 1.01, H124 1.02, Ga112 1.83", "H122": "O104 0.99"}, "bader_charges_e": {"O104": -1.51, "H108": -0.01, "Ga112": 1.6, "C113": -0.02, "N121": -1.31, "H122": 0.64}, "gap_eV": {"r²SCAN+rVV10": 5.61, "HSE06-D3(BJ)": 6.43}, "dipole_e_Å": 0.52, "other_bonds_since_the_reactants": "O104–Ga112 parted"}, {"state": "the surface after the step", "is": "a minimum", "lengths_Å": {"Ga112–N121": 1.81, "H122–O104": 0.99, "N121–H122": 1.82}, "bonded_neighbours_Å": {"O104": "H122 0.99, Si81 1.60", "Ga112": "O98 1.81, N121 1.81, C117 1.92", "N121": "H123 1.01, H124 1.01, Ga112 1.81", "H122": "O104 0.99"}, "bader_charges_e": {"O104": -1.51, "Ga112": 1.6, "N121": -1.31, "H122": 0.64}, "gap_eV": {"r²SCAN+rVV10": 5.62, "HSE06-D3(BJ)": 6.45}, "band_edges_from_the_vacuum_eV": {"r²SCAN+rVV10": {"highest_filled": -6.96, "lowest_empty": -1.34}, "HSE06-D3(BJ)": {"highest_filled": -7.67, "lowest_empty": -1.22}}, "dipole_e_Å": 0.42, "other_bonds_since_the_reactants": "O104–Ga112 parted"}, {"state": "the leaving gas", "is": "a molecule of CH₄", "lengths_Å": {"H108–C113": 1.09}, "bonded_neighbours_Å": {"H108": "C113 1.09", "C113": "H116 1.09, H115 1.09, H114 1.09, H108 1.09"}, "bader_charges_e": {"H108": -0.01, "C113": 0.02}, "homo_lumo_gap_eV": {"r²SCAN+rVV10": 9.74, "HSE06-D3(BJ)": 10.18}}]}, "structures": {"about": "Positions in Å of the reacting groups and the atoms that hold them, with the vacuum along +z. The slab is periodic in its plane, so two bonded atoms may be printed a cell apart. The minima and saddles are r²SCAN+rVV10's.", "the path's start": "Si81 5.07 12.31 12.77; O98 1.26 11.46 13.75; O104 4.93 11.69 14.28; H108 5.73 11.76 14.81; Ga112 1.07 10.73 15.49; C113 1.31 12.22 16.75; H114 2.17 12.82 16.47; H115 1.45 11.86 17.77; H116 0.43 12.87 16.75; C117 -0.26 9.30 15.48; N121 2.94 9.81 15.46; H122 3.62 10.47 15.11; H123 3.26 9.49 16.37; H124 2.99 9.01 14.84", "the saddle": "Si81 5.02 12.30 12.85; O98 1.30 11.48 13.82; O104 4.76 11.65 14.27; H108 3.77 12.24 15.11; Ga112 1.97 11.15 15.48; C113 3.17 12.92 15.99; H114 3.79 13.76 15.66; H115 3.48 12.67 17.01; H116 2.17 13.37 16.01; C117 0.72 10.96 16.95; N121 3.30 9.72 15.20; H122 4.10 10.26 14.77; H123 3.63 9.21 16.01; H124 3.00 9.04 14.51", "the path's end": "Si81 5.10 12.29 12.84; O98 1.20 11.25 13.85; O104 5.08 11.70 14.33; H108 3.12 13.07 15.30; Ga112 1.65 10.68 15.50; C113 3.06 13.53 16.29; H114 3.56 14.50 16.24; H115 3.59 12.89 16.99; H116 2.03 13.67 16.62; C117 0.48 11.13 16.96; N121 3.30 9.88 15.43; H122 4.43 11.06 14.70; H123 3.65 9.47 16.29; H124 3.48 9.22 14.68"}, "run_times": ["search for the lowest product with the learned potential PET-MAD and D3(BJ), 2 runs (124 to 125 atoms): 391 to 508 s each on 16 vCPUs (AMD EPYC, Intel Xeon).", "first guesses at the step's saddles with the learned potential PET-MAD and D3(BJ), 2 runs (124 to 125 atoms): 429 to 512 s each on 16 vCPUs (AMD EPYC, Intel Xeon).", "relaxations with a learned potential, and not DFT, 3 runs (119 to 124 atoms): 31 to 42 s each on one shared H100.", "checks of the proposed structures with the learned potential PET-MAD and D3(BJ), 3 runs (124 to 125 atoms): 44 to 391 s each on 8 vCPUs (AMD EPYC).", "r²SCAN+rVV10 relaxation in our DFT code, with the learned potential PET-MAD choosing the steps, 15 runs (112 to 124 atoms): 25 to 483 s each on 16 vCPUs (AMD EPYC, Intel Xeon).", "r²SCAN+rVV10 single point in our DFT code, with a search for lower electronic states, 18 runs (112 to 124 atoms): 40 to 209 s each on 16 vCPUs (AMD EPYC, AMD EPYC 9R45, Intel Xeon, Intel Xeon 6975P-C).", "r²SCAN+rVV10 relaxation of a molecule in our DFT code, with the learned potential PET-MAD choosing the steps, 4 runs (4 to 13 atoms): 14 to 45 s each on 8 vCPUs (AMD EPYC, Intel Xeon).", "r²SCAN+rVV10 single point of a molecule in our DFT code, with a search for lower electronic states, 4 runs (4 to 13 atoms): 18 to 37 s each on 8 vCPUs (AMD EPYC, Intel Xeon).", "search for the step's paths with the learned potential PET-MAD and D3(BJ) (124 atoms): 7,138 s on 16 vCPUs (AMD EPYC).", "searches for saddles and their ends with a learned potential, and not DFT, 3 runs (124 atoms): 41 to 284 s each on one shared H100.", "turning groups about their bonds, with no energies: 3 s on 4 vCPUs (AMD EPYC).", "r²SCAN+rVV10 search for saddles and their ends in our DFT code, with the learned potential PET-MAD choosing the steps (124 atoms): 1,836 s on 16 vCPUs (Intel Xeon).", "rev-vdW-DF2 single point in our DFT code, with a search for lower electronic states, 2 runs (119 to 120 atoms): 54 to 74 s each on 16 vCPUs (AMD EPYC).", "RPBE single point in our DFT code, with a search for lower electronic states, 2 runs (119 to 120 atoms): 27 to 43 s each on 16 vCPUs (AMD EPYC).", "HSE06-D3(BJ) single point in our DFT code, with a search for lower electronic states (119 atoms): 231 s on 16 vCPUs (AMD EPYC).", "ωB97M-V single point in our DFT code, with a search for lower electronic states (119 atoms): 1,081 s on 16 vCPUs (Intel Xeon).", "rev-vdW-DF2 single point of a molecule in our DFT code, with a search for lower electronic states, 2 runs (4 to 5 atoms): 10 to 34 s each on 8 vCPUs (AMD EPYC, Intel Xeon).", "RPBE single point of a molecule in our DFT code, with a search for lower electronic states, 2 runs (4 to 5 atoms): 6 to 20 s each on 8 vCPUs (AMD EPYC, Intel Xeon).", "HSE06-D3(BJ) single point of a molecule in our DFT code, with a search for lower electronic states, 2 runs (4 to 5 atoms): 11 to 14 s each on 8 vCPUs (AMD EPYC, Intel Xeon).", "ωB97M-V single point of a molecule in our DFT code, with a search for lower electronic states, 2 runs (4 to 5 atoms): 31 to 57 s each on 8 vCPUs (AMD EPYC, Intel Xeon).", "HSE06-D3(BJ) single point in our DFT code, with a search for lower electronic states (120 atoms): 25 s on one H200.", "ωB97M-V single point in our DFT code, with a search for lower electronic states (120 atoms): 28 s on one H200.", "rev-vdW-DF2 single points on 4 structures in our DFT code, with a search for lower electronic states (124 atoms): 419 s on 16 vCPUs (Intel Xeon).", "RPBE single points on 4 structures in our DFT code, with a search for lower electronic states (124 atoms): 590 s on 16 vCPUs (Intel Xeon).", "HSE06-D3(BJ) single points on 4 structures in our DFT code, with a search for lower electronic states (124 atoms): 1,294 s on 16 vCPUs (Intel Xeon).", "ωB97M-V single points on 4 structures in our DFT code, with a search for lower electronic states (124 atoms): 3,153 s on 16 vCPUs (AMD EPYC).", "r²SCAN+rVV10 force constants by finite differences in our DFT code, 5 runs (119 to 124 atoms): 697 to 2,458 s each on 16 vCPUs (AMD EPYC, Intel Xeon).", "r²SCAN+rVV10 force constants by finite differences in our DFT code, 2 runs (4 to 5 atoms): 44 to 158 s each on 8 vCPUs (AMD EPYC, Intel Xeon).", "single points of a molecule or a capped cluster in HSE06-D3(BJ), ωB97M-V, r²SCAN+rVV10, in a triple-zeta basis, in our DFT code, 7 runs (4 to 21 atoms): 3 to 18 s each on 8 vCPUs (AMD EPYC).", "CCSD(T) of a molecule or a capped cluster in a triple-zeta basis, with MP2 in a quadruple-zeta one, in our DFT code, 5 runs (16 to 21 atoms): 39 to 199 s each on 16 vCPUs (AMD EPYC, Intel Xeon, Intel Xeon 6975P-C).", "CCSD(T) of a molecule or a capped cluster in a triple-zeta basis, with MP2 in a quadruple-zeta one, in our DFT code, 2 runs (4 to 5 atoms): 6 to 7 s each on 8 vCPUs (AMD EPYC)."]}